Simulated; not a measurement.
{"formula": "Sr3LaZnRuO8", "space_group": "Amm2", "property": "band gap and magnetic moments under pressure", "method": {"name": "r²SCAN, from cells of slightly less and more volume with the shape and atoms relaxed, at 0 K", "program": "dft", "known_error": "In our tests of r²SCAN on nine mostly stiff crystals without moments, the gap's dE/d ln V was on average 1.0 eV from the measured one and its dE/dP 7 meV per GPa, though a soft crystal's error per GPa can be many times that, and those tests say nothing of a magnet's slopes."}, "notes": ["The remaining notes are on the crystal's structure and ground state.", "r²SCAN can choose the wrong magnetic order, or give one to a crystal that really has none."], "caution": "Some of these results are doubtful; see the notes after them.", "values": {"gap_slope_with_pressure_meV_per_GPa": null, "gap_slope_with_log_volume_eV": null, "least_direct_gap_slope_with_log_volume_eV": null, "log_moment_slope_with_log_volume": null, "hydrostatic_bulk_modulus_GPa": null}, "structure": {"cell": {"a": 5.56, "b": 5.541, "c": 12.577}, "sites": [["Sr", "2a", 0, 0, 0], ["Sr", "2a", 0, 0, 0.2842], ["Sr", "2b", 0.5, 0, 0.4975], ["La", "2b", 0.5, 0, 0.7844], ["Zn", "2b", 0.5, 0, 0.1411], ["Ru", "2a", 0, 0, 0.6394], ["O", "2a", 0, 0, 0.4828], ["O", "2a", 0, 0, 0.8019], ["O", "2b", 0.5, 0, 0.3087], ["O", "2b", 0.5, 0, 0.9638], ["O", "8f", 0.2454, 0.2427, 0.643]], "relaxed_in": "r²SCAN", "starting_structure": "a calculated one from the Materials Project"}, "ground_state": {"method": "r²SCAN", "program": "dft", "energy_above_hull_meV_per_atom": 0, "band_gap_eV": 1.41, "magnetic_order": "antiferromagnetic"}, "notes_on_the_results": {"notes": ["Under pressure the cell's shape doesn't follow smoothly, so the numbers that follow may be far off, and don't count as results. With 2% less and more volume (steps of 0.02 in ln V), and the shape and atoms relaxed, in the same magnetic order, the pressure changes by +3.09 and −2.01 GPa, which is a bulk modulus of 127 GPa. Each 1% of volume changes a by 0.35%, b by 0.34% and c by 0.31%. The r²SCAN gap changes by +6 meV when squeezed and by +98 meV when stretched. Those make no single slope. The squeezed side alone gives a dE/d ln V of −0.30 eV and the stretched side 4.91, and neither counts as a result. The least direct gap changes by +10 meV when squeezed and by +93 meV when stretched. Those make no single slope. The squeezed side alone gives a dE/d ln V of −0.50 eV and the stretched side 4.65, and neither counts as a result. The integral of the spin density's size, which is 0.22 μB per atom, changes by −0.21% when squeezed and by +0.27% when stretched, so d ln m/d ln V is 0.12.", "Its elastic constants didn't settle whether the structure is mechanically stable, and these results are for it with its symmetry kept.", "The remaining notes are on the crystal's structure and ground state.", "Without a U, the gap in r²SCAN of a compound with moments on an open d shell can be several times too narrow.", "The ground state leaves out spin–orbit coupling, which is strong on Ru, and can change or remove the moments, and with them the order and any gap."]}, "run_times": {"this_property": ["r²SCAN relaxation in a fixed cell, 9 runs (28 atoms, 120 k-points, spin-polarised): from 57 s (3 steps) to 2.9 min (11 steps) on 16 vCPUs (AMD EPYC), summing to 17 min.", "r²SCAN single point with band energies, 3 runs (28 atoms, 120 k-points, bands at 51 k-points, spin-polarised): 53 to 60 s each on 16 vCPUs (AMD EPYC), summing to 2.8 min.", "Together these used 5.3 vCPU-hours."]}}